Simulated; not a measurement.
{"formula": "TaMnCo", "space_group": "Imma", "property": "relaxed structure and formation energy", "method": {"name": "r²SCAN", "program": "dft", "known_error": "On magnetic metals in our tests, it missed measured formation enthalpies by 0.08 eV per atom and volumes by 2% on average. Its competing phases and elements may have used any of our builds. Put on one zero, their energies agreed within 0.13 meV per atom in nine of ten, but about one magnetic run in fifty ended in another state."}, "notes": ["A learned potential took the relaxation's first steps, and DFT finished it. No distortion of lower symmetry was looked for, except any that an order of spins or orbitals brings, so the crystal may be unstable against one.", "The values with spin–orbit coupling rest on a further run, with no atom moved and the spins started along c. All the others leave it out.", "The hull is built from a list of measured and predicted phases of these elements, in the same method. Most of those were relaxed by a learned potential and then loosely by DFT, which in a few left the potential's cell as it was.", "In our tests the cohesive energies of 22 transition metals missed by 0.4 eV per atom on average, and a compound carries its elements' errors in proportion.", "The states at the Fermi level are averaged over about 0.1 eV.", "The formation energy is relative to bcc Ta, antiferromagnetic δ-Mn (lower in r²SCAN than its usual form) and ferromagnetic fcc Co (lower in r²SCAN than its usual form).", "Our list of phases has no other structure of this formula, so none was compared.", "r²SCAN puts the magnetic metals Cr, Fe and Co too low in energy beside many of their compounds, so one that has been made can seem unstable, most of all where that element is among its competing phases. In our tests, the formation energies of CoSb, Co₂P, Zr₂Co, HfCo₂, FeGe, FeSi and Cr₃Si lay about 0.1 to 0.2 eV per atom above measured ones, but those of Pt's alloys with Cr or Fe (CrPt₃, FePt, FePt₃ and Fe₃Pt) lay about as far below.", "r²SCAN can give a metal moments that are too large, or that the real one lacks, and can choose the wrong order."], "structure": {"cell": {"a": 4.947, "b": 4.843, "c": 6.721}, "sites": [["Ta", "4e", 0, 0.25, 0.6296], ["Mn", "4c", 0.25, 0.25, 0.25], ["Co", "4a", 0, 0, 0]], "relaxed_in": "r²SCAN", "before_relaxation": {"source": "a calculated one from the Alexandria database", "space_group": "Imma", "cell": {"a": 4.683, "b": 4.843, "c": 6.834}, "sites": [["Ta", "4e", 0, 0.25, 0.6221], ["Mn", "4c", 0.25, 0.25, 0.25], ["Co", "4a", 0, 0, 0]]}}, "values": {"formation_energy_eV_per_atom": -0.139, "energy_above_hull_meV_per_atom": 96, "cohesive_energy_eV_per_atom": 5.44, "band_gap_eV": 0.0, "states_at_fermi_level_per_eV_per_atom": 0.68, "unenhanced_sommerfeld_coefficient_mJ_per_K2_per_mol_of_atoms": 1.6, "density_g_per_cm3": 12.16, "volume_Å3_per_atom": 13.42, "magnetic_order": "ferromagnetic", "kind_of_order_is_decided_in_this_method": true, "net_moment_μB_per_formula_unit": 3.21, "formation_energy_with_spin_orbit_eV_per_atom": -0.143, "band_gap_with_spin_orbit_eV": 0.0, "states_at_fermi_level_with_spin_orbit_per_eV_per_atom": 0.7, "dimensions_of_bonding": 3, "is_polar": false, "nearest_neighbours_Å": {"Mn–Co": 2.41, "Ta–Co": 2.77}, "neighbours": {"Ta": "6 Co (2 at 2.77 and 4 at 2.89 Å), 6 Mn (2 at 2.83 and 4 at 2.84 Å) and 4 Ta (2 at 2.96 and 2 at 2.98 Å)", "Mn": "4 Co at 2.41 Å, 2 Mn at 2.47 Å and 6 Ta (2 at 2.83 and 4 at 2.84 Å) [icosahedron]", "Co": "4 Mn at 2.41 Å, 2 Co at 2.42 Å and 6 Ta (2 at 2.77 and 4 at 2.89 Å) [icosahedron]"}, "lowest_mixture_of_other_formulas": [{"formula": "TaMnCo2", "space_group": "Fm-3m", "share_of_atoms": 0.667, "formation_energy_eV_per_atom": -0.286, "structure_is_from": "our own calculations"}, {"formula": "TaMn", "space_group": "Pm-3m", "share_of_atoms": 0.333, "formation_energy_eV_per_atom": -0.131, "structure_is_by_analogy": true}], "energy_above_that_mixture_meV_per_atom": 96}, "notes_on_the_results": {"notes": ["The relaxed crystal is itself among the listed phases, one from Alexandria."]}, "run_times": {"relaxation_and_ground_state": ["The learned potential PET-OMat, first guess at the structure, which DFT may not use (6 atoms): 8 s on 4 vCPUs (AMD EPYC).", "r²SCAN single point, 3 runs (6 atoms, spin-polarised): from 20 s (5×5×5 k-mesh) to 42 s (8×8×8 k-mesh, light settings) on 4 vCPUs (AMD EPYC), summing to 95 s.", "r²SCAN relaxation, 4 runs (spin-polarised): from 19 s (6 atoms, 8×8×8 k-mesh, 6 steps) to 40 s (12 atoms, 240 k-points, 8 steps) on 16 vCPUs (AMD EPYC), summing to 1.7 min.", "r²SCAN single point, 11 runs: from 7 s (6 atoms, 8×8×8 k-mesh, light settings) to 1.7 min (12 atoms, 256 k-points, spin-polarised, light settings) on 4 vCPUs (AMD EPYC), summing to 5.3 min.", "r²SCAN single point, 9 runs (spin-polarised): from 13 s (6 atoms, 8×8×8 k-mesh, light settings) to 26 s (12 atoms, 256 k-points, light settings) on 16 vCPUs, summing to 3.0 min.", "r²SCAN single point with band energies (6 atoms, 10×10×10 k-mesh, bands at 433 k-points, spin-polarised): 17 s on 16 vCPUs (AMD EPYC).", "r²SCAN single point with density of states (6 atoms, 6×6×6 k-mesh, 12×12×12 k-mesh for the density of states, spin-polarised): 12 s on 16 vCPUs (AMD EPYC).", "r²SCAN+SOC single point with density of states (6 atoms, 6×6×6 k-mesh, 12×12×12 k-mesh for the density of states): 28 s on 16 vCPUs (AMD EPYC).", "Together these used 2.0 vCPU-hours."]}}